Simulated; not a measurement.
{"formula": "La5Sn2Si2", "space_group": "Cmce", "property": "magnetic ground state among collinear orders", "method": {"name": "r²SCAN", "program": "dft", "known_error": "On metals with no moment on V to Ni or in an f shell in our tests, it told rightly whether a magnet has a net moment or is an antiferromagnet in 4 of 7, gave moments to 7 of 18 that have no magnetic order, and made weak magnets' moments several times too large. Its competing phases and elements may have used any of our builds. Put on one zero, their energies agreed within 0.13 meV per atom in nine of ten, but about one magnetic run in fifty ended in another state."}, "notes": ["The moments are spins alone, and a site's is that within a sphere whose radius is about 0.4 of its atom's shortest bond.", "A label such as La1 counts that element's sites, in the structure's order.", "The values with spin–orbit coupling rest on a further run, with no atom moved and the spins started along c. All the others leave it out.", "The polarisation is averaged over about 0.1 eV.", "r²SCAN can give a metal moments that are too large, or that the real one lacks, and can choose the wrong order."], "caution": "Some of these results are doubtful; see the notes after them.", "structure": {"cell": {"a": 16.092, "b": 8.312, "c": 8.344}, "sites": [["La", "4a", 0, 0, 0], ["La", "16g", 0.1325, 0.1777, 0.3249], ["Sn", "8d", 0.2082, 0, 0], ["Si", "8f", 0, 0.1077, 0.6081]], "relaxed_in": "r²SCAN", "starting_structure": "a calculated one from the Alexandria database"}, "values": {"magnetic_order": "ferromagnetic", "kind_of_order_is_decided_in_this_method": false, "net_moment_μB_per_formula_unit": 1.04, "magnetisation_T": 0.043, "site_moments_μB": {"La1": 0.19, "La2": 0.07}, "spin_polarisation_at_fermi_level_percent": 10, "with_spin_orbit": {"sizes_of_spin_moments_μB": {"La": {"from": 0.07, "to": 0.19}}, "net_spin_moment_μB_per_formula_unit": 1.03}, "without_it_on_the_same_k_points": {"sizes_of_spin_moments_μB": {"La": {"from": 0.07, "to": 0.19}}, "net_spin_moment_μB_per_formula_unit": 1.03}, "list_of_orders": [{"order": "parallel spins", "energy_meV_per_magnetic_atom": 0}, {"order": "spins opposed in none of the La1–La1 pairs at 5.89 Å and all at 9.06 Å", "energy_meV_per_magnetic_atom": 3.3}, {"order": "spins opposed in 1/4 of the La1–La1 pairs at 5.89 Å and 1/4 at 9.06 Å", "energy_meV_per_magnetic_atom": 12.3}, {"order": "spins opposed in half of the La1–La1 pairs at 5.89 Å and all at 9.06 Å", "energy_meV_per_magnetic_atom": 22}, {"order": "spins opposed in all of the La1–La1 pairs at 5.89 Å and none at 9.06 Å", "energy_meV_per_magnetic_atom": 27}]}, "ground_state": {"method": "r²SCAN", "program": "dft", "energy_above_hull_meV_per_atom": 37}, "notes_on_the_results": {"notes": ["By their coarse meshes of k-points, the list's energies can be several meV off.", "The magnetic order is undecided, since the lowest states are too close to rank with confidence. One of them has opposed spins and no net moment, and the values are for another.", "This is the lowest state found from nine collinear starts. The list's distances and energies, per magnetic atom, are from rougher runs with fewer k-points, on the structure relaxed from parallel spins. With the full k-points, and relaxed only where that promised a gain, the best other state lies 1.5 meV per magnetic atom higher. Most of the moment lies outside the spheres of the atoms that count as magnetic, so these energies aren't couplings between those atoms' spins. The list leaves out further states, from +24 up. The atoms that count as magnetic here are 1/5 of the La."]}}